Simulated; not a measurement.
{"material": "amorphous SiO₂/largely crystalline HfO₂ with an oxide layer of 75% Dy and 25% Zr", "family": "dipole layers between amorphous silica and largely crystalline hafnia", "design": {"dopant": "Dy", "codopant": "Zr", "share": 25}, "added_cations_1e14_per_cm2": {"Dy": 5.44, "Zr": 1.81}, "method": "Learned potentials made this structure. NEP89 quenched the two films, and PET-MAD relaxed them, and then, with every mass set to 25 u, melted the middle of the stack at 5000 K, held it at 3200 K for 4.5 ps, cooled it to 1400 K in 9 ps and then to 100 K, and relaxed it. r²SCAN in our DFT code at 500 eV (PAW, Γ point, dipole correction) then relaxed it for up to 12 steps, towards 0.12 eV/Å. Atoms tagged 0 stayed where the potentials put them, and those tagged 2 moved as one body. The undoped stacks' and crystalline oxides' values were calculated beforehand in our DFT code, with the same PAW files. A threshold shift is the vacuum step of a blank, which is the same stack with a layer of HfO₂, less this stack's. The learned potential is poor for open 4f shells, so it melted Y in place of Dy, and only the DFT relaxation tells the two apart. There Dy is trivalent, with its 4f electrons held in the core, so their levels are left out of the gap.", "check_against_measurements": "This method missed its check: for six elements, differences between mean shifts were 0.32 V off, where 0.25 was allowed and predicting no change gives 0.44. That supports a large change's direction, and not its size. The other quantities are unchecked. Measured with Dy alone, in other stacks: about −0.25 V from a 1 nm cap, of which an unknown share reached the interface (Van Elshocht et al., Journal of Vacuum Science and Technology B 27, 209, 2009). No measured shift was compared for Zr.", "limits": "There is no silicon channel, gate metal or fixed charge, and the layer was put at the interface by hand. The potentials have no explicit long-range electrostatics. PET-MAD's energies favour large dipoles more than r²SCAN's do, so it probably exaggerates differences between layers. The slab's free faces can set its gap. The melt's height is fixed by an assumed volume for each oxide, which the added thickness mostly repeats.", "note": "This is one small glass. Its step scatters from glass to glass by 0.6 to 1.2 V, depending on the layer, so only the mean of many is a prediction. A state's shares are as our DFT code divides it among the atoms, and another division would give other shares.", "caution": "Some of these results are doubtful; see the notes after them.", "zero_of_the_shifts": "The blank only adds HfO₂ to HfO₂, which should shift nothing, yet its vacuum step lies 0.26 ± 0.05 V from that of the stack with no layer, for an unknown cause. So the zero of these shifts is unsure by about that much, and those from the blank were mostly more negative than the measured ones.", "threshold_shift_of_all_cells_V": {"mean": -0.361, "standard_error": 0.074, "cells": 127, "mean_from_the_stack_with_no_layer": -0.1}, "r2SCAN": {"vacuum_step_hafnia_less_silica_eV": -1.916, "slab_gap_eV": 3.766, "highest_filled_state_shares": {"O": 0.94, "Si": 0.04, "Hf": 0.0, "Dy": 0.01, "Zr": 0.0}, "lowest_empty_state_shares": {"O": 0.4, "Si": 0.0, "Hf": 0.6, "Dy": 0.0, "Zr": 0.0}, "threshold_shift_V": 1.032, "largest_force_left_eV_per_angstrom": 0.305, "dopants": {"Dy": {"effective_coordination_number": 5.09, "oxygen_bond_angstrom": 2.252, "share_of_its_oxygens_on_Si": 0.25, "share_of_its_oxygens_on_Hf": 0.71}, "Zr": {"effective_coordination_number": 3.93, "oxygen_bond_angstrom": 1.958, "share_of_its_oxygens_on_Si": 0.75, "share_of_its_oxygens_on_Hf": 0.12}}, "Si_O_Si_bridges": 42, "oxygens_on_one_Si": 12, "O_O_bonds": 0}, "structure_from_the_learned_potentials": {"cell_angstrom": [10.5, 10.5, 29.0], "elements": "O Si O O O O Si O O O Si O O Si O O Si Si Si O O Si O O O Si Si O Si O O O Si O O Si Si O O Si O Si O Si O O O O Si Si O O Si O O Si O O Si O O O O O O O Si O O O Si O O O Hf O O O O O Hf O O Hf O O Hf O O O Hf O O O Hf O O O Hf O Hf O O O O O O O O O O O Hf O O Hf Hf Hf O O Hf O O Hf Hf Hf Hf Hf Hf Hf O O O Hf Hf Hf O O O O O O Hf O Dy O O O Dy O O O O O Zr Dy O Dy Zr Dy O O O Dy O", "tags": "010010001011001101110100101100110100100110001000000100100001011101101111112212221112112212212112212111222112122222112122222121222111111121111212111111111111111111111", "positions_angstrom": [[7.891, 5.193, 6.368], [9.362, 1.796, 10.352], [6.822, 0.282, 8.097], [1.609, 0.13, 8.048], [1.774, 1.555, 10.334], [0.536, 1.276, 5.926], [8.693, 3.921, 7.032], [8.406, 7.182, 8.069], [6.667, 9.961, 12.43], [0.491, 7.145, 7.961], [9.063, 4.616, 10.146], [7.824, 1.863, 9.889], [2.058, 3.404, 5.418], [9.74, 7.282, 9.007], [9.82, 6.06, 10.102], [7.087, 8.975, 10.035], [4.563, 2.6, 8.306], [3.289, 7.492, 13.27], [3.348, 5.009, 11.559], [7.696, 4.802, 10.964], [5.439, 8.671, 7.801], [3.959, 8.642, 10.516], [3.94, 5.146, 5.279], [1.858, 6.798, 5.688], [3.06, 5.391, 9.993], [4.308, 0.776, 5.978], [7.862, 3.286, 15.174], [2.741, 6.189, 12.496], [6.03, 9.64, 8.951], [7.02, 7.79, 5.895], [6.815, 7.307, 12.227], [3.593, 1.225, 12.165], [7.302, 1.797, 8.363], [10.016, 8.687, 9.831], [4.41, 7.724, 5.533], [0.564, 7.515, 6.365], [10.115, 9.485, 11.296], [9.622, 7.086, 5.737], [4.414, 2.258, 5.229], [3.069, 2.219, 11.064], [1.003, 9.62, 12.052], [1.221, 1.483, 8.85], [6.127, 2.892, 8.404], [3.434, 6.524, 6.015], [6.498, 3.222, 16.095], [3.928, 3.719, 7.352], [5.436, 10.142, 5.62], [4.317, 1.161, 7.569], [8.194, 6.815, 6.488], [3.628, 3.622, 5.763], [8.135, 2.38, 7.08], [2.121, 8.211, 14.118], [0.884, 2.815, 6.347], [3.536, 6.479, 7.625], [10.115, 1.432, 8.972], [1.424, 10.497, 6.426], [8.848, 4.271, 8.592], [2.868, 0.084, 5.69], [5.616, 8.594, 6.184], [9.802, 3.309, 10.83], [0.703, 9.109, 6.107], [5.079, 8.663, 17.986], [2.588, 3.608, 11.773], [4.718, 9.949, 9.917], [10.112, 3.799, 6.258], [4.036, 2.589, 9.816], [3.468, 6.736, 9.205], [1.507, 2.741, 7.863], [4.801, 7.277, 10.06], [9.546, 0.554, 11.334], [7.346, 8.729, 11.647], [2.646, 8.114, 9.66], [9.213, 3.55, 16.167], [4.702, 0.806, 17.942], [9.994, 0.555, 22.242], [8.246, 9.939, 21.955], [1.267, 0.863, 18.077], [6.494, 9.617, 23.767], [8.245, 7.216, 21.763], [8.242, 1.966, 21.755], [10.078, 4.883, 17.545], [6.381, 0.765, 20.084], [9.772, 3.299, 19.145], [4.743, 8.47, 23.344], [10.001, 6.072, 20.164], [7.208, 9.241, 15.45], [1.242, 8.471, 23.347], [1.242, 4.693, 21.957], [2.256, 1.437, 15.167], [4.743, 9.94, 21.952], [8.243, 3.217, 23.341], [2.94, 6.044, 20.082], [8.244, 4.691, 21.955], [8.92, 8.703, 12.103], [8.291, 7.215, 19.679], [2.994, 1.924, 23.711], [2.998, 7.176, 23.72], [6.596, 8.601, 19.994], [6.493, 5.804, 22.246], [3.027, 0.829, 20.012], [9.955, 9.97, 18.371], [1.141, 6.104, 18.166], [4.741, 4.692, 21.956], [6.49, 7.176, 23.715], [6.492, 1.925, 23.709], [4.619, 6.122, 18.163], [3.172, 8.969, 16.478], [4.739, 7.217, 21.76], [3.095, 8.552, 19.75], [4.741, 1.966, 21.755], [9.99, 1.923, 23.714], [1.243, 9.941, 21.954], [2.993, 0.555, 22.24], [1.24, 7.219, 21.765], [3.726, 8.683, 12.143], [8.211, 2.125, 19.672], [8.245, 8.469, 23.346], [2.885, 4.93, 18.28], [2.992, 9.617, 23.767], [1.24, 1.968, 21.757], [4.742, 3.217, 23.341], [9.995, 9.616, 23.771], [9.99, 7.174, 23.723], [1.164, 7.406, 19.727], [9.993, 5.807, 22.249], [1.165, 2.272, 19.535], [1.241, 3.219, 23.343], [6.495, 0.554, 22.239], [2.992, 5.807, 22.248], [6.574, 9.947, 18.524], [9.925, 8.564, 19.885], [1.297, 3.547, 17.603], [8.212, 0.753, 18.186], [4.524, 7.33, 16.264], [4.866, 7.407, 19.709], [4.619, 2.205, 19.537], [6.492, 4.365, 23.769], [6.502, 6.062, 20.082], [8.219, 8.633, 18.032], [10.037, 0.853, 20.074], [2.861, 3.38, 19.766], [9.992, 4.364, 23.771], [3.008, 9.883, 18.28], [2.991, 4.365, 23.771], [8.153, 7.461, 16.131], [8.173, 1.814, 14.538], [4.893, 4.816, 12.005], [4.553, 7.241, 14.238], [0.386, 1.652, 16.125], [1.183, 8.769, 18.14], [7.639, 4.464, 14.06], [10.063, 6.344, 16.069], [5.114, 0.692, 14.703], [6.538, 3.187, 19.366], [6.911, 0.193, 14.23], [1.335, 7.678, 16.112], [4.349, 3.496, 17.784], [2.515, 10.414, 13.387], [6.693, 5.385, 12.494], [6.33, 4.762, 17.785], [2.947, 6.101, 16.343], [10.208, 10.081, 16.359], [8.338, 5.838, 18.066], [4.304, 2.056, 16.021], [6.325, 6.411, 16.221]]}, "structure_after_r2SCAN": {"cell_angstrom": [10.5, 10.5, 29.0], "elements": "O Si O O O O Si O O O Si O O Si O O Si Si Si O O Si O O O Si Si O Si O O O Si O O Si Si O O Si O Si O Si O O O O Si Si O O Si O O Si O O Si O O O O O O O Si O O O Si O O O Hf O O O O O Hf O O Hf O O Hf O O O Hf O O O Hf O O O Hf O Hf O O O O O O O O O O O Hf O O Hf Hf Hf O O Hf O O Hf Hf Hf Hf Hf Hf Hf O O O Hf Hf Hf O O O O O O Hf O Dy O O O Dy O O O O O Zr Dy O Dy Zr Dy O O O Dy O", "tags": "010010001011001101110100101100110100100110001000000100100001011101101111112212221112112212212112212111222112122222112122222121222111111121111212111111111111111111111", "positions_angstrom": [[7.891, 5.193, 6.368], [9.335, 1.834, 10.358], [6.822, 0.282, 8.097], [1.609, 0.13, 8.048], [1.765, 1.494, 10.326], [0.536, 1.276, 5.926], [8.693, 3.921, 7.032], [8.406, 7.182, 8.069], [6.561, 9.904, 12.574], [0.491, 7.145, 7.961], [9.027, 4.646, 10.135], [7.8, 1.881, 9.887], [2.058, 3.404, 5.418], [9.74, 7.282, 9.007], [9.806, 6.076, 10.116], [7.03, 8.993, 10.106], [4.563, 2.6, 8.306], [2.922, 7.471, 13.03], [3.137, 4.969, 11.421], [7.591, 4.856, 10.833], [5.439, 8.671, 7.801], [3.862, 8.655, 10.43], [3.94, 5.146, 5.279], [1.858, 6.798, 5.688], [2.893, 5.348, 9.859], [4.308, 0.776, 5.978], [7.391, 3.294, 15.027], [2.436, 6.143, 12.278], [6.03, 9.64, 8.951], [7.02, 7.79, 5.895], [6.787, 7.341, 12.352], [3.557, 1.192, 12.166], [7.302, 1.797, 8.363], [9.935, 8.707, 9.813], [4.41, 7.724, 5.533], [0.564, 7.515, 6.365], [10.041, 9.532, 11.258], [9.622, 7.086, 5.737], [4.414, 2.258, 5.229], [3.042, 2.165, 11.051], [0.955, 9.706, 11.93], [1.221, 1.483, 8.85], [6.127, 2.892, 8.404], [3.434, 6.524, 6.015], [5.974, 3.238, 15.839], [3.928, 3.719, 7.352], [5.436, 10.142, 5.62], [4.317, 1.161, 7.569], [8.194, 6.815, 6.488], [3.628, 3.622, 5.763], [8.135, 2.38, 7.08], [1.697, 8.114, 13.825], [0.884, 2.815, 6.347], [3.536, 6.479, 7.625], [10.111, 1.47, 8.993], [1.424, 10.497, 6.426], [8.848, 4.271, 8.592], [2.868, 0.084, 5.69], [5.616, 8.594, 6.184], [9.731, 3.348, 10.87], [0.703, 9.109, 6.107], [4.352, 8.773, 17.706], [2.468, 3.544, 11.718], [4.688, 9.94, 9.886], [10.112, 3.799, 6.258], [4.025, 2.574, 9.821], [3.377, 6.722, 9.178], [1.507, 2.741, 7.863], [4.69, 7.242, 10.082], [9.455, 0.588, 11.34], [7.299, 8.75, 11.714], [2.58, 8.131, 9.543], [8.711, 3.553, 15.999], [4.035, 0.901, 17.504], [9.394, 0.484, 21.842], [7.647, 9.867, 21.555], [0.614, 0.9, 17.667], [5.895, 9.545, 23.367], [7.646, 7.144, 21.363], [7.642, 1.894, 21.356], [9.517, 4.946, 17.356], [5.805, 0.694, 19.625], [9.165, 3.274, 18.844], [4.144, 8.398, 22.944], [9.436, 5.987, 19.701], [6.339, 9.45, 15.792], [0.643, 8.4, 22.948], [0.643, 4.621, 21.558], [1.714, 1.498, 14.893], [4.144, 9.868, 21.553], [7.643, 3.145, 22.942], [2.32, 5.992, 19.732], [7.644, 4.619, 21.556], [8.875, 8.752, 12.118], [7.731, 7.207, 19.294], [2.395, 1.852, 23.311], [2.398, 7.104, 23.32], [6.062, 8.546, 19.489], [5.894, 5.733, 21.847], [2.43, 0.77, 19.614], [9.412, 9.952, 17.994], [0.618, 6.186, 17.759], [4.142, 4.62, 21.556], [5.891, 7.105, 23.315], [5.893, 1.853, 23.31], [4.015, 6.182, 17.837], [2.598, 9.074, 16.029], [4.14, 7.145, 21.36], [2.484, 8.524, 19.405], [4.142, 1.894, 21.356], [9.39, 1.851, 23.314], [0.643, 9.869, 21.555], [2.393, 0.484, 21.841], [0.64, 7.147, 21.365], [3.505, 8.687, 12.018], [7.601, 2.061, 19.278], [7.645, 8.397, 22.946], [2.299, 4.927, 17.966], [2.392, 9.546, 23.368], [0.64, 1.896, 21.358], [4.142, 3.145, 22.942], [9.396, 9.544, 23.371], [9.391, 7.102, 23.324], [0.623, 7.433, 19.347], [9.393, 5.735, 21.85], [0.558, 2.269, 19.157], [0.642, 3.147, 22.944], [5.896, 0.482, 21.84], [2.392, 5.735, 21.848], [6.062, 9.89, 17.957], [9.387, 8.537, 19.54], [0.718, 3.606, 17.353], [7.677, 0.755, 17.744], [3.944, 7.391, 15.979], [4.299, 7.451, 19.357], [4.049, 2.171, 19.155], [5.893, 4.293, 23.369], [5.908, 6.02, 19.698], [7.766, 8.592, 17.678], [9.439, 0.806, 19.692], [2.296, 3.327, 19.419], [9.393, 4.292, 23.372], [2.455, 9.893, 17.906], [2.392, 4.293, 23.371], [7.587, 7.471, 15.785], [7.73, 1.796, 14.448], [4.685, 4.851, 11.877], [4.185, 7.261, 14.004], [-0.262, 1.612, 15.705], [0.641, 8.803, 17.754], [7.263, 4.453, 13.891], [9.464, 6.358, 15.782], [4.51, 0.668, 14.524], [5.946, 3.16, 19.024], [6.369, 0.255, 14.305], [0.756, 7.654, 15.744], [3.79, 3.569, 17.454], [2.383, 10.399, 13.406], [6.496, 5.409, 12.301], [5.737, 4.821, 17.534], [2.404, 6.14, 15.978], [9.596, 10.03, 15.945], [7.724, 5.882, 17.687], [3.688, 2.22, 15.681], [5.766, 6.488, 15.981]]}, "notes_on_the_results": {"known_limit": "Where our DFT code holds a lanthanide's 4f shell in the core, it uses pslibrary's PAW files with an added f projector. That projector was set by agreement with VASP, so a repeat in VASP isn't wholly independent. "}, "run_times": ["melt and quench of 2 cells with the learned potential PET-MAD, 64 runs (165 atoms): 3,005 to 5,240 s each on 4 vCPUs (AMD EPYC).", "r²SCAN relaxation in our DFT code, 128 runs (165 atoms): 149 to 958 s each on 16 vCPUs (AMD EPYC, Intel Xeon).", "HSE06 single point in our DFT code, 4 runs (165 atoms): 611 to 1,019 s each on 16 vCPUs (AMD EPYC, Intel Xeon)."]}